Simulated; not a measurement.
{"fragment": "cyclo[CH(O)CH2CH2CHCHCH]", "formula": "C6H8O", "face": "Rh(111)", "about": "Part of a network of reactions for the thermal atomic layer deposition of Rh on itself. The slab was cut from the crystal at rev-vdW-DF2's lattice (a = 3.811 Å), and is 6.6 Å thick, with its lowest 50% of atoms held. In rev-vdW-DF2's tests of this slab with Cl, CO and an adatom, a finer k-mesh than the energies' moved an energy of adsorption by up to 0.01 eV (0.6%), a wider cell (where the site was the same) by 0.04 eV (2.1%), and more held layers by 0.06 eV (3.0%), where the percentages are of those energies' mean size. The clean slab has no moment in rev-vdW-DF2, but r²SCAN+rVV10 has a magnetic state that is 3 meV an atom lower, which isn't used.", "method": "Plane-wave PAW DFT. rev-vdW-DF2 made the structures and vibrations, from starts that learned potentials proposed, and r²SCAN+rVV10, optB88-vdW and RPBE are single points on those structures. optB88-vdW is close kin to rev-vdW-DF2, so their agreement shows little, and RPBE has no dispersion, so it binds large fragments too weakly. A star marks what is adsorbed. Each fragment is alone in its cell on a clean face, where a film that grows is crowded and rough. Energies are electronic, with no zero-point energy unless they say so. The slab is Rh64, with its lowest 32 atoms held, in a cell of 1.01 nm² by 25 Å, with a dipole correction. Its k-mesh is 2×2 shifted for structures and 3×3 shifted for energies, which are extrapolated from a Gaussian smearing of 0.2 eV. Each energy had a search for lower electronic states. rev-vdW-DF2's also tested for a magnet, and the other methods have spin only where it found one. Free molecules and solids were relaxed in rev-vdW-DF2 too, in cells and meshes of their own, and each method has one cutoff for them and the slab. Atoms count as bonded within 1.22 times the sum of their covalent radii plus 0.1 Å, and hollows of different stacking aren't told apart. Wavenumbers are with the slab held still, so by the reduced mass the stretch of a bond to one of its atoms is too low, by up to about half where that atom is much the lighter.", "search": "The learned potential PET-MAD relaxed 112 starts, which were made by docking it at random sites. It then tried 96 changes to the lowest. Another learned potential relaxed 144 more starts. DFT relaxed 5 of the proposed structures.", "known_errors": ["Against 9 binding energies of H, O and small molecules on Ru, Rh and Ir, derived from measurements, the mean absolute error was 0.33 eV (29% of the mean size) in rev-vdW-DF2, 0.49 (43%) in r²SCAN+rVV10, 0.33 (29%) in optB88-vdW and 0.29 (25%) in RPBE. In rev-vdW-DF2, all of them were too strong. RPBE's error is mostly that of NH₃ and two alkanes, which it binds too weakly or not at all. In rev-vdW-DF2, 7 differences between them of over 0.2 eV (0.61 on average) were 25% off, and 100% had the right sign. So rev-vdW-DF2 missed our pass mark (0.2 eV and 25%, with differences under 50% off and 85% right in sign). Trends between faces are barely tested. No measured case had a halogen, a precursor or a large ligand, or was on Mo or a compound.", "A random 75 early fragments were searched again, about three times as hard and from another seed. In rev-vdW-DF2 that found a state over 0.1 eV lower (3% of a mean formation energy) in 6 of them, by at most 0.8 eV. The larger ones among them had had about 50 to 65 starts on PET-MAD, where later ones have 112."], "first_starts_that_became_something_else_on_PET-MAD": {"cyclo[C(O)CH2CH2CHCHCH]* + H*": 10, "[CH]1[CH][CH]2[O][CH]2[CH2][CH2]1*": 6, "cyclo[CCHCH(O)CH2CH2CH]* + H*": 4, "cyclo[CCH2CH2CH(O)CHCH]* + H*": 3, "others": 7}, "formation_energy_eV": {"reaction": "H2O(g) + 6 CH4(g) → cyclo[CH(O)CH2CH2CHCHCH]* + 9 H2(g)", "rev-vdW-DF2": 4.84, "r²SCAN+rVV10": 5.26, "optB88-vdW": 4.81, "RPBE": 7.57, "range": "2.76 eV, 49% of their mean size (0.45 eV without RPBE)", "signs": "agree"}, "in_rev-vdW-DF2": {"bonded": "O to 2 Rh; C to 1 Rh (×3)", "bonds_to_the_slab_Å": {"O1–Rh(s)": [2.09, 2.11], "C4–Rh(s)": [2.1], "C6–Rh(s)": [2.38], "C8–Rh(s)": [2.15]}, "own_bonds_Å": {"O1–C2": 1.44, "C2–C4": 1.53, "C4–C6": 1.45, "C6–C8": 1.43, "C8–C10": 1.52, "C2–C13": 1.53, "C10–C13": 1.53}, "bader_charge_e": -0.5, "bader_charges_e": {"O1": -0.93, "C2": 0.47, "C4": -0.09, "C6": -0.11, "C8": -0.08, "C10": 0.03, "C13": 0.04}, "work_function_eV": {"clean": 5.43, "with_it": 4.4}, "d_band_centre_of_the_bonded_atoms_when_clean_eV": -1.77, "largest_move_of_a_slab_atom_Å": 0.17, "wavenumbers_cm-1": "73 96 113 195 234 283 326 350 408 460 518 572 613 716 781 792 818 851 881 899 915 973 997 1041 1080 1126 1160 1172 1264 1280 1285 1298 1320 1351 1379 1408 1416 2802 2882 2915 2929 2953 2985 2990 3021", "poses_and_their_eV_above_it_on_the_structures_mesh": [["O to 2 Rh; C to 1 Rh (×3)", 0.0], ["O to 2 Rh; C to 1 Rh (×3)", 0.27], ["O to 2 Rh; C to 1 Rh (×2); C to 2 Rh", 0.29], ["O to 1 Rh; C to 1 Rh (×3); H to 1 Rh", 0.3]], "structure_Å": "O1 0.00 0.00 1.67; C2 0.06 -1.02 2.69; H3 -0.89 -0.91 3.26; C4 0.13 -2.44 2.14; H5 -0.67 -3.10 2.51; C6 1.43 -3.08 2.10; H7 1.45 -4.18 2.18; C8 2.66 -2.38 2.32; H9 3.52 -3.00 2.59; C10 2.61 -1.01 2.98; H11 3.40 -0.96 3.75; H12 2.85 -0.20 2.26; C13 1.24 -0.73 3.62; H14 1.12 -1.37 4.51; H15 1.18 0.32 3.96; Rh(s) -1.38 -0.10 0.08; Rh(s) 1.29 -0.07 0.03; Rh(s) -0.07 -2.49 0.05; Rh(s) 2.67 -2.45 0.17"}, "run_times": ["a search for a fragment's poses with the learned potential PET-MAD (79 atoms): 471 s on 16 vCPUs (AMD EPYC).", "relaxations with a learned potential, and not DFT (79 atoms): 21 s on one shared H100.", "rev-vdW-DF2 relaxation of a slab, 6 runs (64 to 79 atoms): 27 to 437 s each on 16 vCPUs (AMD EPYC, Intel Xeon).", "rev-vdW-DF2 single point on a slab, with a search for lower electronic states, 3 runs (64 to 79 atoms): 18 to 1,053 s each on 16 vCPUs (AMD EPYC, Intel Xeon).", "r²SCAN+rVV10 single point on a slab, with a search for lower electronic states, 2 runs (64 to 79 atoms): 101 to 156 s each on 16 vCPUs (AMD EPYC).", "optB88-vdW single point on a slab, with a search for lower electronic states, 2 runs (64 to 79 atoms): 40 to 61 s each on 16 vCPUs (AMD EPYC).", "RPBE single point on a slab, with a search for lower electronic states, 2 runs (64 to 79 atoms): 29 to 45 s each on 16 vCPUs (AMD EPYC).", "rev-vdW-DF2 force constants of an adsorbate by finite differences in the DFT code, 3 runs (79 atoms): 626 to 1,359 s each on 16 vCPUs (AMD EPYC, Intel Xeon)."]}